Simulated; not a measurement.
{"formula": "CsYbSe2", "space_group": "P6_3/mmc", "property": "electronic permittivity and Born charges", "method": {"name": "HSE06 perturbation theory, with the ions held, on the structure from r²SCAN+rVV10, in its magnetic order and averaged over that order's domains", "program": "dft", "known_error": "In our tests of HSE06 on 15 magnetic insulators, beside four in which it gave no value or didn't finish, the electronic permittivity was typically 6% from the measured one, and no crystal's mean error was much over 10%, except in two compounds of Eu, whose values were 20 and 51% too high."}, "notes": ["HSE06, or a U, can also open a gap in a crystal that is really a metal, and an insulator's response then doesn't apply to it.", "The structure's stability wasn't tested in HSE06.", "The remaining notes are on the crystal's structure and ground state.", "r²SCAN binds trivalent Yb too weakly, by about 0.6 eV for each Yb atom beyond its usual error, and divalent YbCl₂ by 0.4, in our tests against measurement. It also puts Yb's filled 4f levels too high, which narrows the gap of a compound of divalent Yb or closes it.", "r²SCAN+rVV10 can give a metal moments that are too large, or that the real one lacks, and can choose the wrong order."], "caution": "Some of these results are doubtful; see the notes after them.", "structure": {"cell": {"a": 4.2, "c": 16.443}, "sites": [["Cs", "2c", "1/3", "2/3", 0.25], ["Yb", "2a", 0, 0, 0], ["Se", "4f", "1/3", "2/3", 0.5915]], "relaxed_in": "r²SCAN+rVV10", "starting_structure": "a measured one from the Crystallography Open Database"}, "values": {"electronic_permittivity": null, "refractive_index": null, "principal_refractive_indices": null, "birefringence": null, "reflectance_below_the_gap": null, "electronic_polarisability_Å3_per_formula_unit": null, "electronic_permittivity_tensor": null, "born_charges_e": null}, "ground_state": {"method": "r²SCAN+rVV10", "program": "dft", "energy_above_hull_meV_per_atom": 1, "magnetic_order": "antiferromagnetic"}, "notes_on_the_results": {"notes": ["The numbers that follow are only as calculated, and are too unsure to count as results. The response to a field didn't converge with the k-points of our usual mesh, and a run on a finer one gave no result.", "Electronic permittivity ε∞, with the ions held: 5.21 in the plane of a and b and 4.50 along c, with a mean of 4.97. Well below the gap and above the vibrations, the mean gives a refractive index of 2.230, and the birefringence is 0.160, with the lower index for a field along c.", "Born charges in e, as means over directions: Cs +1.39 (principal values +1.03, +1.03 and +2.12), Yb +3.34 (principal values +1.79, +4.12 and +4.12), Se −2.37 (principal values −2.58, −2.58 and −1.96).", "The crystal has no gap in r²SCAN+rVV10, and a separate run found one of 1.62 eV in HSE06. That gap is without spin–orbit coupling, which could narrow or close it.", "Where the gap without exact exchange is narrow or closed, as it is here, HSE06's electronic permittivity can be far off.", "The remaining notes are on the crystal's structure and ground state.", "With an open 4f shell on Yb, the crystal may really have a gap: in our tests r²SCAN left none in NaYbS₂, to which HSE06 gave 2.2 eV."]}, "run_times": {"this_property": ["HSE06 single point (16 atoms, 16 k-points, spin-polarised): 13 min on 16 vCPUs (AMD EPYC).", "HSE06 DFPT permittivity and Born charges with their ground state (16 atoms, 16 k-points, spin-polarised): 60 min on 32 vCPUs (Intel Xeon).", "PBEsol+U single point, 5 runs (16 atoms, spin-polarised): from 34 s to 1.9 min (both of those: 12 k-points, light settings) on 4 vCPUs (Intel Xeon), summing to 5.7 min.", "PBEsol+U single point, 2 runs (16 atoms, 180 k-points, spin-polarised): 50 s to 3.1 min each on 16 vCPUs (AMD EPYC).", "PBEsol+U search for the lowest filling of the orbitals, 2 runs (16 atoms, 6 k-points, spin-polarised, light settings): 32 s to 4.6 min each on 4 vCPUs.", "PBEsol+U single point with band energies, 2 runs (16 atoms, 180 k-points, bands at 118 k-points, spin-polarised): 1.7 to 4.8 min each on 16 vCPUs (AMD EPYC).", "HSE06 DFPT permittivity and Born charges with their ground state, out of memory (16 atoms, 135 k-points, spin-polarised): 3.6 h on 32 vCPUs (AMD EPYC).", "Together these used 154 vCPU-hours."]}}